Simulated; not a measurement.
{"formula": "MnSnO4", "space_group": "I-4m2", "property": "electric field gradients and quadrupole couplings", "method": {"name": "r²SCAN+U (U = 1.7 eV on Mn)", "program": "dft", "known_error": "In our tests on 74 crystals, none a known magnet or with a U, 83 quadrupole couplings lay typically 10% from the measured ones, but small ones can be far off, and in four salts with nearly degenerate d orbitals Fe's Mössbauer splittings were mostly 1.6 to 3 times too large."}, "notes": ["The gradients are for atoms at rest. Vzz is the tensor's principal value of largest size. A coupling is the size of eQVzz/h, for the isotope's tabulated quadrupole moment Q (Stone, IAEA, INDC(NDS)-0833, 2021). A site's number counts its element's sites in the structure's order.", "Spin–orbit coupling is left out, which can move the gradients at and beside Sn. In our tests it moved some heavy elements' by next to nothing, and Bi's in Bi₂Se₃ by over half.", "The gradients are those of the magnetic state, whose order, uneven filling of the orbitals or slight distortion can give a site a gradient or an asymmetry that the structure's symmetry forbids. Where it makes a site's atoms differ, the largest is given. An NQR line leaves out the hyperfine field of that order, which would split it.", "The remaining notes are on the crystal's structure and ground state.", "r²SCAN+U can choose the wrong magnetic order, or give one to a crystal that really has none."], "caution": "Some of these results are doubtful; see the notes after them.", "structure": {"cell": {"a": 3.843, "c": 9.793}, "sites": [["Mn", "2a", 0, 0, 0], ["Sn", "2c", 0, 0.5, 0.25], ["O", "4e", 0, 0, 0.1922], ["O", "4f", 0, 0.5, 0.0362]], "relaxed_in": "r²SCAN+U (U = 1.7 eV on Mn)", "starting_structure": "a calculated one from the Alexandria database"}, "values": {"sites": {"Mn": {"Vzz_1e21_V_per_m2": -3.28, "asymmetry": 0.0, "Vzz_axis": "along c (towards a neighbouring O)", "isotope": "55Mn", "quadrupole_coupling_size_MHz": 26.2, "highest_NQR_line_MHz": 7.85}, "Sn": {"Vzz_1e21_V_per_m2": 1.32, "asymmetry": 0.0}, "O1": {"Vzz_1e21_V_per_m2": -9.48, "asymmetry": 0.03, "isotope": "17O", "quadrupole_coupling_size_MHz": 5.87, "highest_NQR_line_MHz": 1.76}, "O2": {"Vzz_1e21_V_per_m2": -11.5, "asymmetry": 0.82, "isotope": "17O", "quadrupole_coupling_size_MHz": 7.12, "highest_NQR_line_MHz": 1.94}}}, "ground_state": {"method": "r²SCAN+U", "program": "dft", "energy_above_hull_meV_per_atom": 147, "magnetic_order": "ferromagnetic", "kind_of_order_is_decided_in_this_method": false}, "notes_on_the_results": {"notes": ["By Löwdin's projections, Mn's d orbitals hold 4.93 electrons, and dxy + dx²−y² − (dxz + dyz)/2 − dz² is +0.04, with z along the axis of Vzz. These counts move charge from anions to cations, so they compare only between sites with like neighbours, and to about 0.03 electron. A positive imbalance makes Vzz more positive, but uneven p orbitals, which aren't counted, often outweigh it.", "At Sn, O1 and O2, a coarser mesh of k-points may change the gradient by up to a quarter, or by 0.04 × 10²¹ V/m² where it is small.", "Where the asymmetry is near 1, Vzz's sign and axis say little.", "The remaining notes are on the crystal's structure and ground state.", "The crystal lies 147 meV per atom above another structure of this formula, one from our own calculations in space group Pbcn.", "The magnetic order is undecided, since the lowest states are too close to rank with confidence.", "The electrons with a U may settle in several states, and this is the lowest that a search found in this cell.", "The crystal comes out as a metal with its U, which suits insulators: a U favours moments, and an order of charges or orbitals that would open a gap can be missed."]}, "run_times": {"this_property": ["r²SCAN+U single point with electric field gradients, 2 runs (6 atoms, spin-polarised): 36 s (3,087 k-points) and 55 s (5,400 k-points) on 16 vCPUs (Intel Xeon).", "r²SCAN+U single point (6 atoms, 2,304 k-points, spin-polarised): 2.1 min on 4 vCPUs (Intel Xeon).", "Together these used 33 vCPU-minutes."]}}